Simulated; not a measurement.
{"formula": "HfSn2F8", "space_group": "C2/m", "property": "point defect", "of": {"defect": "Hf vacancy"}, "method": {"name": "r²SCAN+rVV10 supercell at one k-point, searched from several starting structures in PBEsol, corrected for its size, and set against HSE06's band edges", "program": "VASP 6.6.1, with our DFT code for the band edges and the permittivity, and pydefect 0.10.1 for the correction", "known_error": "This sort of defect wasn't checked systematically, but donors' levels deeper than 0.1 eV were 0.4 eV from measured ones on average, and anion vacancies' 0.6 eV; formation energies were 0.5 eV off for Schottky and Frenkel pairs, nearly all in halides, and a like calculation of neutral oxygen vacancies was 0.8 eV off."}, "notes": ["Charges from +2 to −4 were calculated, in a supercell of 66 atoms whose images lie 9.5 Å apart. There, at one mean-value k-point, away from Γ, VASP relaxed 14 defect structures with PBEsol, and then, with r²SCAN+rVV10, the best at each charge that the defect held. A relaxation stops, often at its first step in the second functional, once it is predicted to gain under 4 meV more in the first or 8 meV in the second, and that gain is counted. One that runs out of steps may have up to 50 meV left. The size correction (after Kumagai and Oba) uses a static permittivity of 6.0 to 18.9 by axis.", "The remaining notes are on the crystal's structure and ground state.", "The gap of a halide in r²SCAN+rVV10 is typically 25 to 35% too narrow, by our tests."], "caution": "Some of these results are doubtful; see the notes after them.", "values": {"stable_charges": null, "transition_levels": null, "formation_energy_with_fermi_level_at_valence_band_top_eV": null, "formation_energy_with_fermi_level_in_mid_gap_eV": null}, "structure": {"cell": {"a": 9.391, "b": 7.44, "c": 5.437, "beta": 105.53}, "sites": [["Hf", "2a", 0, 0, 0], ["Sn", "4i", 0.3624, 0, 0.6987], ["F", "4i", 0.1253, 0, 0.7538], ["F", "4i", 0.3922, 0, 0.0929], ["F", "8j", 0.126, 0.1922, 0.2092]], "relaxed_in": "r²SCAN+rVV10", "starting_structure": "a calculated one from the Alexandria database"}, "ground_state": {"method": "r²SCAN+rVV10", "program": "our DFT code", "energy_above_hull_meV_per_atom": 45, "magnetic_order": "none"}, "notes_on_the_results": {"notes": ["The band edges are HSE06's, by our DFT code, 5.1 eV apart. Aligned by the mean electrostatic potential, HSE06's valence-band top lies 0.39 eV below r²SCAN+rVV10's, and its conduction-band bottom 0.34 eV above r²SCAN+rVV10's, whose gap is 4.33 eV with the supercell's settings. These values leave out spin–orbit coupling, which narrows the ground state's gap by 0.04 eV. Unless it is said below, a deep level stays put while those edges move, so its depth changes by that edge's shift.", "The defect's levels aren't settled, since at a charge of −2 and −4 the whole cell rearranged. Started from the same rearrangement, the perfect supercell gains nothing that matters in PBEsol, so the rearrangement is the defect's own, and reaches too far for this cell.", "These further numbers aren't settled. States at a charge of −2 and −4 aren't counted, since the whole cell rearranged. If they are counted, then by r²SCAN+rVV10's own states, at −2 and −4, (−2/−4) lies 2.30 eV above the valence-band top. The formation energy in mid-gap is then 1.37 eV, under the conditions of growth that favour the defect most."]}, "run_times": {"this_property": ["Our DFT code, r²SCAN single point, 2 runs (11 atoms): 5 s (48 k-points) and 26 s (243 k-points) on 4 vCPUs (AMD EPYC).", "Our DFT code, r²SCAN single point with band energies, 4 runs (11 atoms): from 7 s (48 k-points, bands at 30 k-points) to 12 s (48 k-points, bands at 42 k-points) on 4 vCPUs, summing to 41 s.", "Our DFT code, HSE06 single point with band energies (11 atoms, 32 k-points, bands at 1 k-point): 21 s on 16 vCPUs (AMD EPYC).", "Our DFT code, r²SCAN DFPT Γ-point phonons, permittivity and Born charges with their ground state (11 atoms, 48 k-points, further k-points of its own for the field's response): 71 s on 4 vCPUs (Intel Xeon 6975P-C).", "pydefect, finite-size charge corrections, 18 runs: 2 to 4 s each on 4 vCPUs (AMD EPYC), summing to 46 s.", "Its runs, timed or not, include those on the perfect crystal, and any on an element, but not those behind its hull of competing phases."]}}